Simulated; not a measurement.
{"formula": "Zn2InGaO5", "space_group": "P6_3/mmc", "property": "Seebeck coefficient against doping and temperature", "of": {"carriers": "electrons"}, "method": {"name": "Boltzmann equation at a constant relaxation time, on r²SCAN's bands with spin–orbit coupling", "program": "The DFT code and BoltzTraP2 26.3.1", "known_error": "In our only tests with gaps over 1 eV in r²SCAN, on three oxides and TiCoSb, whose gaps reach 2.2 eV, it fell short of all 14 measured coefficients, typically by a third. Our checks add no k-points between the lines that a note describes, so a value can occasionally be off by several times what they show, above all where many bands cross near an edge, as in a supercell."}, "notes": ["Each mass is that of one parabolic band with as many electrons and the same conductivity or Seebeck coefficient.", "The values without an axis are for grains of all orientations side by side.", "While one sign of carrier conducts, the coefficient depends on how the relaxation time changes with energy, and not on its length. The second set of values has scattering in proportion to the density of states, which in doped crystals missed measurements by more, nearly always falling short, and sometimes had the wrong sign.", "The highest power factor is sought among the dopings of 10¹⁷ to 10²¹ per cm³ that give the coefficient the carriers' own sign, and leave the Fermi level within 0.5 eV of the gap.", "Doping only moves the Fermi level in the static crystal's bands, which is crude at 10²¹ per cm³. Phonon drag and polarons are left out, and whether the crystal can be so doped or so heated isn't calculated.", "The remaining notes are on the crystal's structure and ground state.", "The gap of an oxide of Zn, Cd, In or tetravalent Sn in r²SCAN is often half the real one."], "values": {"net_doping_per_cm3": [1e+18, 1e+19, 1e+20, 1e+21], "seebeck_coefficient_microvolt_per_K": {"300 K": [-306, -130, -33, null], "600 K": [-396, -206, -67, null], "900 K": [-450, -257, -97, null]}, "seebeck_coefficient_with_scattering_by_density_of_states_microvolt_per_K": {"300 K": [-260, -93, -15, null], "600 K": [-346, -160, -36, null], "900 K": [-397, -206, -57, null]}, "seebeck_coefficient_by_axis_microvolt_per_K": {"a": {"300 K": [-306, -130, -35, null], "600 K": [-396, -206, -68, null], "900 K": [-451, -258, -99, null]}, "c": {"300 K": [-305, -130, null, null], "600 K": [-396, -206, null, null], "900 K": [null, null, null, null]}}, "conductivity_over_relaxation_time_1e18_per_ohm_m_s": {"300 K": [0.12, 1.2, 10, null], "600 K": [0.11, 1.1, 9.9, null], "900 K": [0.11, 1.1, 9.7, null]}, "conductivity_over_relaxation_time_by_axis_1e18_per_ohm_m_s": {"a": {"300 K": [0.12, 1.1, 9.9, null], "600 K": [0.11, 1.1, 9.8, null], "900 K": [0.11, 1.1, 9.6, null]}, "c": {"300 K": [0.12, 1.2, null, null], "600 K": [0.12, 1.2, null, null], "900 K": [null, null, null, null]}}, "undoped_seebeck_coefficient_microvolt_per_K": {"900 K": -856}, "undoped_seebeck_coefficient_with_scattering_by_density_of_states_microvolt_per_K": {"900 K": -961}, "undoped_seebeck_coefficient_by_axis_microvolt_per_K": {"a": {"900 K": -790}, "c": {"900 K": null}}, "undoped_conductivity_over_relaxation_time_1e18_per_ohm_m_s": {"900 K": 0.00016}, "undoped_conductivity_over_relaxation_time_by_axis_1e18_per_ohm_m_s": {"a": {"900 K": 0.00017}, "c": {"900 K": null}}, "undoped_carriers_of_each_sign_per_cm3": {"900 K": 1400000000000000.0}, "fermi_level_above_the_conduction_band_bottom_eV": {"300 K": [-0.02, 0.06, 0.31, null], "600 K": [-0.11, 0.03, 0.3, null], "900 K": [-0.21, -0.02, 0.29, null]}, "conductivity_mass_in_electron_masses": {"300 K": [0.24, 0.24, 0.28, null], "600 K": [0.25, 0.25, 0.29, null], "900 K": [0.26, 0.26, 0.29, null]}, "seebeck_mass_in_electron_masses": {"300 K": [0.23, 0.23, 0.24, null], "600 K": [0.23, 0.24, 0.25, null], "900 K": [0.24, 0.24, 0.25, null]}, "highest_power_factor_over_relaxation_time_1e10_W_per_m_K2_s": {"300 K": null, "600 K": 5.4, "900 K": 9.7}, "doping_at_that_power_factor_per_cm3": {"300 K": null, "600 K": 3e+19, "900 K": 5e+19}, "seebeck_coefficient_at_that_power_factor_microvolt_per_K": {"300 K": null, "600 K": -135, "900 K": -138}, "gap_of_these_bands_eV": 1.8}, "structure": {"cell": {"a": 3.3, "c": 22.372}, "sites": [["Zn", "4f", "1/3", "2/3", 0.1357], ["In", "2a", 0, 0, 0], ["Ga", "2b", 0, 0, 0.25], ["O", "2c", "1/3", "2/3", 0.25], ["O", "4e", 0, 0, 0.1623], ["O", "4f", "1/3", "2/3", 0.0482]], "relaxed_in": "r²SCAN", "starting_structure": "a calculated one from the Materials Project"}, "ground_state": {"method": "r²SCAN", "program": "dft", "energy_above_hull_meV_per_atom": 16, "magnetic_order": "none"}, "notes_on_the_results": {"notes": ["The bands have a gap of 1.80 eV, against a gap of 1.82 eV without spin–orbit coupling.", "The sums count the calculated bands' states within 1.2 eV of the band edges, with BoltzTraP2's limit on the Fermi function's argument (fd._FD_XMAX) set to 60. For the second set, our script finds the mean squared velocity at each energy in bins of 0.005 meV, on up to eight randomly shifted k-meshes.", "BoltzTraP2 interpolated the bands from 189 k-points that symmetry leaves distinct, and misses further points near the edges by about 1 meV. The crystal's lattice planes lie up to 22.4 Å apart, so each k-point near a band edge was put on a line of 16 across the zone, at right angles to those planes. As a check, the sums were repeated with lines of half as many, and with a Fourier series that is smoother from one line to the next, each time with other random shifts. That changes the given tables of Seebeck coefficients and conductivities by 5% or less, with a coefficient's size taken as at least 86 μV/K and at most 500. Any that it changes by over 5%, or doesn't give, is null, as is an axis's coefficient wherever its conductivity is. So is any mass or power factor that rests on one, or itself changes by over 10%, or whose best doping isn't settled.", "The undoped values hang on the gap, and the coefficient above all on the assumption that electrons and holes have the same relaxation time. At 900 K they hold only for a perfect crystal, since a real one's defects can outnumber so few carriers. At 300 and 600 K so few carriers cross the gap that they aren't given.", "A Seebeck coefficient is also null where the Fermi level would lie over 0.5 eV beyond the gap, which wasn't calculated."]}, "run_times": {"this_property": ["r²SCAN+SOC single point with band energies, 4 runs (18 atoms, 49 k-points): from 13 s (bands at 14 k-points) to 80 s (bands at 145 k-points) on 16 vCPUs, summing to 2.1 min.", "BoltzTraP2, band interpolation and Boltzmann transport, 3 runs (18 atoms, 17 bands): from 25 s (105 irreducible k-points) to 83 s (189 irreducible k-points) on 4 vCPUs (AMD EPYC), summing to 2.8 min.", "Together these used 45 vCPU-minutes."]}}